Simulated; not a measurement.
{"formula": "SmNiIn", "space_group": "P-62m", "property": "electric field gradients and quadrupole couplings", "method": {"name": "r²SCAN", "program": "our DFT code", "known_error": "In our tests on 74 crystals, 83 quadrupole couplings of various elements lay typically 10% from the measured ones, and within 25% four times in five, though small ones can be far off."}, "notes": ["The gradients are for atoms at rest. Vzz is the tensor's principal value of largest size. A coupling is the size of eQVzz/h, for the isotope's tabulated quadrupole moment Q (Stone, IAEA, INDC(NDS)-0833, 2021). A site's number counts its element's sites in the structure's order.", "Spin–orbit coupling is left out, which can move the gradients at and beside In. In our tests it moved some heavy elements' by next to nothing, and Bi's in Bi₂Se₃ by over half.", "In our tests on five metals of lanthanides with 4f in the core, each relaxed in both codes, our DFT code's and VASP's gradients at atoms other than the lanthanide and Pt differed by up to a quarter, and small ones and their asymmetries by more.", "Any hyperfine field from the 4f moments of Sm is left out.", "The remaining notes are on the crystal's structure and ground state.", "Sm is calculated as trivalent, with its 4f electrons held in the core, so their moment and levels are left out. Its PAW file is pslibrary's, regenerated with an added f projector that was set by agreement with VASP."], "caution": "Some of these results are doubtful; see the notes after them.", "structure": {"cell": {"a": 7.445, "c": 3.89}, "sites": [["Sm", "3f", 0.4142, 0, 0], ["Ni", "1a", 0, 0, 0], ["Ni", "2d", "1/3", "2/3", 0.5], ["In", "3g", 0.7519, 0, 0.5]], "relaxed_in": "r²SCAN", "starting_structure": "a calculated one from the Materials Project"}, "values": {"sites": {"Sm": {"Vzz_1e21_V_per_m2": null}, "Ni1": {"Vzz_1e21_V_per_m2": 3.1, "asymmetry": 0.0, "isotope": "61Ni", "quadrupole_coupling_size_MHz": 12.1, "highest_NQR_line_MHz": 6.06}, "Ni2": {"Vzz_1e21_V_per_m2": 7.41, "asymmetry": 0.0, "isotope": "61Ni", "quadrupole_coupling_size_MHz": 29.0, "highest_NQR_line_MHz": 14.5}, "In": {"Vzz_1e21_V_per_m2": -2.63, "asymmetry": 0.18, "Vzz_axis": "at right angles to c", "isotope": "115In", "quadrupole_coupling_size_MHz": 49.1, "highest_NQR_line_MHz": 8.16}}}, "ground_state": {"method": "r²SCAN", "program": "our DFT code", "energy_above_hull_meV_per_atom": 3, "magnetic_order_without_4f_moments": "none"}, "notes_on_the_results": {"notes": ["In 10²¹ V/m², Vzz comes out as −3.42 (asymmetry 0.77) at Sm. That isn't given as a value, since the 4f electrons are frozen as a round shell, which leaves out their own gradient.", "By Löwdin's projections, In's p orbital along the axis of Vzz holds 0.85 electrons, and the two across it 0.79 each on average. These counts move charge from anions to cations, so they compare only between sites with like neighbours, and to about 0.03 electron. In our tests an imbalance of under 0.2 electron followed the gradient poorly.", "The gradient at Ni1 and Ni2 is less sure than the known error says. In our repeats of gradients over 0.3 × 10²¹ V/m² that passed our other checks, our DFT code's and VASP's sizes differed by over a quarter at 17 of 48 sites of Ni and 12 of 44 of Ir, against 4% of all others.", "At Ni1 and Ni2, a coarser mesh of k-points may change the gradient by up to a quarter, or by 0.04 × 10²¹ V/m² where it is small.", "The remaining notes are on the crystal's structure and ground state.", "Learned potentials relaxed some other structures of this formula and put them higher, and DFT didn't calculate them, so one may still be lower."]}, "run_times": {"this_property": ["Our DFT code, r²SCAN single point with electric field gradients (9 atoms, 2,541 k-points): 21 s on 16 vCPUs (AMD EPYC).", "Our DFT code, r²SCAN single point with electric field gradients (9 atoms, 1,296 k-points): 56 s on 4 vCPUs (AMD EPYC).", "Our DFT code, r²SCAN single point (9 atoms, 637 k-points): 35 s on 4 vCPUs (AMD EPYC).", "Together these used 12 vCPU-minutes."]}}